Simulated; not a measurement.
{"formula": "BaYMnS4", "space_group": "P-1", "property": "refractive index and optical absorption", "method": {"name": "r²SCAN by independent particles, moved to HSE06's gap, without excitons, local fields, phonons or spin–orbit coupling", "program": "dft", "known_error": "We have no test on magnets, and in our tests on 54 other crystals with direct gaps over 1.2 eV, it missed the refractive index measured below the gap by 3% on average."}, "notes": ["HSE06 can hold up moments and open a false gap in a compound that is really a metal, as many with one d electron or a mixed valence are.", "The onsets share the error of HSE06's gap. In our tests on 44 magnetic insulators of 3d metals, HSE06 missed the measured gap, mostly an edge of absorption, by 0.7 eV on average, and was usually too wide.", "The remaining notes are on the crystal's structure and ground state.", "r²SCAN can choose the wrong magnetic order, or give one to a crystal that really has none."], "caution": "Some of these results are doubtful; see the notes after them.", "structure": {"cell": {"a": 6.307, "b": 6.685, "c": 8.542, "alpha": 72.45, "beta": 89.95, "gamma": 85.06}, "sites": [["Ba", "2i", 0.2461, 0.259, 0.4395], ["Y", "2i", 0.2097, 0.2442, 0.9418], ["Mn", "2i", 0.2666, 0.7652, 0.8256], ["S", "2i", 0.0067, 0.9865, 0.2251], ["S", "2i", 0.2287, 0.5553, 0.0883], ["S", "2i", 0.2518, 0.5654, 0.6497], ["S", "2i", 0.4972, 0.9944, 0.2094]], "relaxed_in": "r²SCAN", "starting_structure": "a calculated one from the Alexandria database"}, "values": {"refractive_index_at_long_wavelengths": 2.6, "electronic_permittivity": 6.76, "refractive_index_at_589_nm": 3.04, "refractive_index_at_589_nm_by_polarisation": {"at 34° from c": 2.53, "at 22° from b": 2.84, "at 17° from a": 3.65}, "birefringence_at_long_wavelengths": 0.331, "birefringence_at_589_nm": 1.111, "abbe_number": null, "onset_of_direct_absorption_at_1_per_μm_eV": 1.34, "onset_above_band_gap_eV": 0.15, "onset_of_direct_absorption_at_10_per_μm_eV": 2.19, "direct_absorption_at_589_nm_per_μm": 3.9, "efficiency_of_an_ideal_solar_cell_0.5_μm_thick_by_direct_absorption_percent": 28.0}, "ground_state": {"method": "r²SCAN", "program": "dft", "energy_above_hull_meV_per_atom": 98, "magnetic_order": "antiferromagnetic"}, "notes_on_the_results": {"notes": ["Every transition is moved up by 0.74 eV, which makes the least direct gap 1.28 eV, as in HSE06. The band gap in HSE06 is 1.19 eV, and without phonons nothing is absorbed between the two.", "The transition across r²SCAN's least direct gap is forbidden or nearly so: its Kane energy 2|p|²/m is under 0.01 eV. No transition at that point up to 3.0 eV higher has a mean Kane energy of 1 eV.", "Some polarisation reaches 1 per μm at 1.29 eV, and at 1.44 eV all of them do, a spread of 0.15 eV. The first polarisation lies at 41° from c and the last at 3° from b, 74° apart.", "Up to 8 eV, the mean ε₂, smoothed by 0.1 eV, has 5 peaks, of which the lowest in energy and the most prominent are 2.0 at 1.7 eV, 4.7 at 2.3 eV, 5.7 at 4.8 eV and 7.0 at 6.6 eV.", "Light of 589 nm lies above the direct gap, so the index there is the real part of a complex one, which we haven't tested and which can change fast with the wavelength. The mean index doesn't rise from 656 nm to 486, where it is 2.72 and 2.66, so it has no Abbe number.", "Sunlight (AM1.5G) offers 40.2 mA/cm² above the band gap of 1.19 eV, of which a film 500 nm thick on a mirror, with no reflection at its front, absorbs 34.0 by direct transitions. With only the radiative loss of a perfect absorber with that gap, a film's efficiency would be 28.0%. That is as uncertain as the absorption near the edge.", "The shift exceeds the gap that it corrects, so the strength of the absorption near the edge is uncertain. Where that absorption is strong, the index is uncertain too, even at long wavelengths. In a magnet one shift for all transitions is crude, and those within an ion's own shell, which colour many such crystals, are missing.", "The remaining notes are on the crystal's structure and ground state.", "The crystal's relaxation began in space group P2_1/m with 14 atoms in the primitive cell, and didn't keep that symmetry.", "Without a U, the gap in r²SCAN of a compound with moments on an open d shell can be several times too narrow."]}, "run_times": {"this_property": ["HSE06 single point with band energies (28 atoms, 12 k-points, bands at 8 k-points, spin-polarised): 55 s on 32 vCPUs (AMD EPYC).", "r²SCAN single point with independent-particle optics (28 atoms, 72 k-points, 36-point k-mesh for the optics, 305 bands, k·p interpolation between the k-points, spin-polarised): 3.1 min on 16 vCPUs (AMD EPYC).", "r²SCAN single point with independent-particle optics (28 atoms, 72 k-points, 1 k-point for the optics, 102 empty bands, spin-polarised): 93 s on 16 vCPUs (AMD EPYC).", "Together these used 1.7 vCPU-hours."]}}